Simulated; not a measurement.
{"formula": "Cs2MnGaS4", "space_group": "Fddd", "property": "electric field gradients and quadrupole couplings", "method": {"name": "r²SCAN+rVV10", "program": "dft", "known_error": "In our tests on 74 crystals, none a known magnet or with a U, 83 quadrupole couplings lay typically 10% from the measured ones, but small ones can be far off, and in four salts with nearly degenerate d orbitals Fe's Mössbauer splittings were mostly 1.6 to 3 times too large."}, "notes": ["The gradients are for atoms at rest. Vzz is the tensor's principal value of largest size. A coupling is the size of eQVzz/h, for the isotope's tabulated quadrupole moment Q (Stone, IAEA, INDC(NDS)-0833, 2021).", "The gradients are those of the magnetic state, whose order, uneven filling of the orbitals or slight distortion can give a site a gradient or an asymmetry that the structure's symmetry forbids. Where it makes a site's atoms differ, the largest is given. An NQR line leaves out the hyperfine field of that order, which would split it.", "The remaining notes are on the crystal's structure and ground state.", "Without a U, the gap in r²SCAN+rVV10 of a compound with moments on an open d shell can be several times too narrow.", "r²SCAN+rVV10 can choose the wrong magnetic order, or give one to a crystal that really has none."], "structure": {"origin_choice": 2, "cell": {"a": 5.907, "b": 13.925, "c": 23.661}, "sites": [["Cs", "16g", 0.125, 0.125, 0.3009], ["Mn", "8a", 0.125, 0.125, 0.125], ["Ga", "8b", 0.125, 0.125, 0.625], ["S", "32h", 0.1266, 0.2785, 0.4218]], "relaxed_in": "r²SCAN+rVV10", "starting_structure": "a calculated one from the Alexandria database"}, "values": {"sites": {"Cs": {"Vzz_1e21_V_per_m2": 6.74, "asymmetry": 0.35, "isotope": "133Cs", "quadrupole_coupling_size_MHz": 0.559, "highest_NQR_line_MHz": 0.118}, "Mn": {"Vzz_1e21_V_per_m2": -2.0, "asymmetry": 0.22, "isotope": "55Mn", "quadrupole_coupling_size_MHz": 15.9, "highest_NQR_line_MHz": 4.74}, "Ga": {"Vzz_1e21_V_per_m2": 3.18, "asymmetry": 0.34, "Vzz_axis": "along c", "isotope": "69Ga", "quadrupole_coupling_size_MHz": 13.2, "highest_NQR_line_MHz": 6.71}, "S": {"Vzz_1e21_V_per_m2": -8.07, "asymmetry": 0.56, "isotope": "33S", "quadrupole_coupling_size_MHz": 13.5, "highest_NQR_line_MHz": 7.11}}}, "ground_state": {"method": "r²SCAN+rVV10", "program": "dft", "energy_above_hull_meV_per_atom": 68, "magnetic_order": "antiferromagnetic"}, "notes_on_the_results": {"notes": ["By Löwdin's projections, Ga's p orbital along the axis of Vzz holds 0.57 electrons, and the two across it 0.61 each on average. These counts move charge from anions to cations, so they compare only between sites with like neighbours, and to about 0.03 electron. In our tests an imbalance of under 0.2 electron followed the gradient poorly."]}, "run_times": {"this_property": ["r²SCAN+rVV10 single point with electric field gradients (32 atoms, 180 k-points, spin-polarised): 5.5 min on 16 vCPUs (Intel Xeon).", "r²SCAN+rVV10 single point (32 atoms, 180 k-points, spin-polarised): 11 min on 16 vCPUs (Intel Xeon).", "Together these used 4.3 vCPU-hours."]}}